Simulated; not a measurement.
{"fragment": "C2H5", "formula": "C2H5", "face": "HfN(100)", "about": "Part of a network of reactions for the thermal atomic layer deposition of HfN on itself. The slab was cut from the crystal at rev-vdW-DF2's lattice (a = 4.529 Å), and is 6.9 Å thick, with its lowest 50% of atoms held and Hf and N outermost. In rev-vdW-DF2 it had the lowest surface energy of 6 endings with the film's own formula, of 6 low-index faces that aren't polar, each in its smallest cell. In rev-vdW-DF2's tests of this slab with Cl, CO and an adatom, a finer k-mesh than the energies' moved an energy of adsorption by up to 0.02 eV (1.1%), a wider cell (where the site was the same) by 0.01 eV (0.6%), and more held layers by 0.07 eV (3.0%), where the percentages are of those energies' mean size. Its low work function can bring the program's warning of density in the vacuum, but 7.5 Å more vacuum moved the energies of NH₃, NH₂ and Br by at most 0.001 eV (0.1% of their binding). Vibrations are taken on a rigid slab, so by the reduced mass the stretch of a bond to one of its N, other than H's, can be a quarter or more too low.", "method": "Plane-wave PAW DFT. rev-vdW-DF2 made the structures and vibrations, from starts that learned potentials proposed, and r²SCAN+rVV10, optB88-vdW and RPBE are single points on those structures. optB88-vdW is close kin to rev-vdW-DF2, so their agreement shows little, and RPBE has no dispersion, so it binds large fragments too weakly. A star marks what is adsorbed. Each fragment is alone in its cell on a clean face, where a film that grows is crowded and rough. Energies are electronic, with no zero-point energy unless they say so. The slab is Hf40N40, with its lowest 40 atoms held, in a cell of 1.03 nm² by 25 Å, with a dipole correction. Its k-mesh is 2×2 shifted for structures and 3×3 for energies, which are extrapolated from a Gaussian smearing of 0.2 eV. Each energy had a search for lower electronic states. rev-vdW-DF2's also tested for a magnet, and the other methods have spin only where it found one. Free molecules and solids were relaxed in rev-vdW-DF2 too, in cells and meshes of their own, and each method has one cutoff for them and the slab. Atoms count as bonded within 1.22 times the sum of their covalent radii plus 0.1 Å, and hollows of different stacking aren't told apart. Wavenumbers are with the slab held still, so by the reduced mass the stretch of a bond to one of its atoms is too low, by up to about half where that atom is much the lighter.", "search": "The learned potential PET-MAD relaxed 40 starts, which were made by docking it at random sites. It then tried 16 changes to the lowest. Another learned potential relaxed 96 more starts. DFT relaxed 4 of the proposed structures.", "known_errors": ["Against 9 binding energies of H, O and small molecules on Ru, Rh and Ir, derived from measurements, the mean absolute error was 0.33 eV (29% of the mean size) in rev-vdW-DF2, 0.49 (43%) in r²SCAN+rVV10, 0.33 (29%) in optB88-vdW and 0.29 (25%) in RPBE. In rev-vdW-DF2, all of them were too strong. RPBE's error is mostly that of NH₃ and two alkanes, which it binds too weakly or not at all. In rev-vdW-DF2, 7 differences between them of over 0.2 eV (0.61 on average) were 25% off, and 100% had the right sign. So rev-vdW-DF2 missed our pass mark (0.2 eV and 25%, with differences under 50% off and 85% right in sign). Trends between faces are barely tested. No measured case had a halogen, a precursor or a large ligand, or was on Mo or a compound.", "A random 75 early fragments were searched again, about three times as hard and from another seed. In rev-vdW-DF2 that found a state over 0.1 eV lower (3% of a mean formation energy) in 6 of them, by at most 0.8 eV. The larger ones among them had had about 50 to 65 starts on PET-MAD, where later ones have 112."], "formation_energy_eV": {"reaction": "2 CH4(g) → C2H5* + 1.5 H2(g)", "rev-vdW-DF2": 0.64, "r²SCAN+rVV10": 0.5, "optB88-vdW": 0.5, "RPBE": 1.23, "range": "0.73 eV, 102% of their mean size (0.14 eV without RPBE)", "signs": "agree"}, "in_rev-vdW-DF2": {"bonded": "C to 1 Hf", "bonds_to_the_slab_Å": {"C1–Hf(s)": [2.31]}, "own_bonds_Å": {"C1–H2": 1.11, "C1–H3": 1.11, "C1–C4": 1.53, "C4–H5": 1.11, "C4–H6": 1.1, "C4–H7": 1.12}, "bader_charge_e": -0.65, "bader_charges_e": {"C1": -0.41, "H2": -0.05, "H3": -0.06, "C4": 0.01, "H5": -0.01, "H6": -0.04, "H7": -0.09}, "work_function_eV": {"clean": 2.87, "with_it": 3.12}, "d_band_centre_of_the_bonded_atoms_when_clean_eV": 1.44, "largest_move_of_a_slab_atom_Å": 0.24, "wavenumbers_cm-1": "75 96 107 231 249 390 481 854 881 960 1110 1194 1316 1383 1425 1458 2759 2865 2896 2903 2936", "structure_Å": "C1 0.00 0.00 2.38; H2 0.82 -0.53 2.90; H3 0.04 1.04 2.77; C4 -1.34 -0.63 2.79; H5 -1.59 -0.55 3.87; H6 -1.36 -1.71 2.55; H7 -2.20 -0.14 2.28; Hf(s) 0.37 0.07 0.10"}, "run_times": ["a search for a fragment's poses with the learned potential PET-MAD (87 atoms): 139 s on 16 vCPUs (AMD EPYC).", "relaxations with a learned potential, and not DFT (87 atoms): 13 s on one shared H100.", "rev-vdW-DF2 relaxation of a slab, 5 runs (80 to 87 atoms): 41 to 363 s each on 16 vCPUs (AMD EPYC, Intel Xeon).", "rev-vdW-DF2 single point on a slab, with a search for lower electronic states, 3 runs (80 to 87 atoms): 50 to 874 s each on 16 vCPUs (AMD EPYC, Intel Xeon).", "r²SCAN+rVV10 single point on a slab, with a search for lower electronic states, 2 runs (80 to 87 atoms): 185 to 229 s each on 16 vCPUs (AMD EPYC).", "optB88-vdW single point on a slab, with a search for lower electronic states, 2 runs (80 to 87 atoms): 68 to 90 s each on 16 vCPUs (AMD EPYC).", "RPBE single point on a slab, with a search for lower electronic states, 2 runs (80 to 87 atoms): 55 to 60 s each on 16 vCPUs (AMD EPYC).", "rev-vdW-DF2 force constants of an adsorbate by finite differences in the DFT code, 2 runs (87 atoms): 358 to 898 s each on 16 vCPUs (AMD EPYC, Intel Xeon)."]}